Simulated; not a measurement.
{"formula": "La8CoRuPd2", "space_group": "P2/m", "property": "orbital make-up of the electronic states", "method": {"name": "r²SCAN, with Löwdin's projections of the states", "program": "our DFT code", "known_error": "In our tests on 61 crystals, our DFT code and VASP agreed within 0.05 eV on a centre and 1 point on a share nine times in ten, but another choice of orbitals often changes a share by 10 to 60% of itself, and typically moves a centre by 0.1 eV, or by 0.3 for an early metal's d and 0.7 for a metal's p."}, "notes": ["Our DFT code projects the states on free atoms' orbitals, made orthogonal by Löwdin's method, and our own script averages over energy, so counts and shares are approximate.", "A shell's centre is the mean energy of the middle 80% of its filled states, over all its element's atoms, and its marks are the means around their 10% and 90% points. Its count includes its share of the bonds, so a formally empty shell has one too.", "Energies are from the Fermi level, and states are counted down to −12 eV, or −17 for La 5d. A shell may have gaps between its marks, so its centre is a mean and needn't be a level. Weight in a distant band can pull a mark far out, and the centre too.", "Densities of states are of both spins, and are converged to about 5%, except beside narrow peaks and in dips. Those at the Fermi level are averaged over about 0.1 eV, so beside a steep edge they take in its tail.", "The rest of the states lies in shells that aren't named, such as most elements' outer s, or in no orbital, as between the atoms. Most metals' empty p shells aren't projected on, so their neighbours' counts and shares take in part of that weight.", "The d shell of La is wide enough to take in part of the neighbours' states, so its weight in the filled states and at the Fermi level can be too high.", "The f shell of La is empty in the free atom, so its count is mixed in from other states, and its weight in the filled states and at the Fermi level depends much on the projection.", "The remaining notes are on the crystal's structure and ground state.", "r²SCAN puts the magnetic metals Cr, Fe and Co too low in energy beside many of their compounds, so one that has been made can seem unstable, most of all where that element is among its competing phases."], "caution": "The crystal's structure or ground state is in some doubt; see the notes after the results.", "values": {"filled_shells": {"La 5d": {"electrons_per_atom": 2.1, "centre_eV": -1.62, "lower_mark_eV": -3.5, "upper_mark_eV": -0.2}, "La 4f": {"electrons_per_atom": 0.2, "centre_eV": -1.79, "lower_mark_eV": -3.6, "upper_mark_eV": -0.2}, "Co 3d": {"electrons_per_atom": 7.9, "centre_eV": -1.83, "lower_mark_eV": -2.3, "upper_mark_eV": -1.3}, "Ru 4d": {"electrons_per_atom": 7.4, "centre_eV": -2.33, "lower_mark_eV": -2.8, "upper_mark_eV": -1.7}, "Pd 4d": {"electrons_per_atom": 9.2, "centre_eV": -3.83, "lower_mark_eV": -4.0, "upper_mark_eV": -3.5}}, "states_at_the_fermi_level_per_eV_per_atom": 1.05, "mean_states_per_eV_per_atom_in_ranges_from_the_fermi_level": {"−1.5 to 0 eV": 0.75, "−0.3 to 0 eV": 0.78, "0 to 0.3 eV": 1.23, "0 to 1.5 eV": 1.57}, "shares_at_the_fermi_level_percent": {"La 5d": 72, "La 4f": 7, "Co 3d": 2, "Pd 4d": 2, "Ru 4d": 2, "the rest": 16}, "states_at_the_fermi_level_per_eV_per_atom_of_its_element": {"La 5d": 1.13, "La 4f": 0.11, "Co 3d": 0.28, "Ru 4d": 0.2, "Pd 4d": 0.1}}, "structure": {"cell": {"a": 6.69, "b": 8.568, "c": 6.857, "beta": 92.91}, "sites": [["La", "2m", 0.3171, 0, 0.2353], ["La", "2n", 0.3386, 0.5, 0.2545], ["La", "4o", 0.1647, 0.2514, 0.7814], ["Co", "1a", 0, 0, 0], ["Ru", "1b", 0, 0.5, 0], ["Pd", "2l", 0.5, 0.2428, 0.5]], "relaxed_in": "r²SCAN", "starting_structure": "a calculated one from the Alexandria database"}, "ground_state": {"method": "r²SCAN", "program": "our DFT code", "energy_above_hull_meV_per_atom": 93, "magnetic_order": "none"}, "notes_on_the_results": {"notes": ["Within 1.5 eV of the Fermi level the density of states, per eV and atom and averaged over about 0.1 eV, is highest (1.98) at +1.15 eV. Within 1.5 eV of the Fermi level it is lowest (0.34) at −0.65 eV.", "The remaining notes are on the crystal's structure and ground state.", "Started from a learned potential's guess instead, DFT relaxes the crystal into another form, with space group P2/m and 31.44 Å³ per atom, which is 6 meV per atom lower, and which the energy above the hull doesn't count."]}, "run_times": {"this_property": ["Our DFT code, r²SCAN single point with density of states (12 atoms, 120 k-points, 800-point k-mesh for the density of states): 2.1 min on 16 vCPUs (Intel Xeon)."]}}